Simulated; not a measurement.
{"fragment": "AlF3", "formula": "AlF3", "face": "RuAl(100)", "about": "Part of a network of reactions for the thermal atomic layer deposition of RuAl on itself. The slab was cut from the crystal at rev-vdW-DF2's lattice (a = 2.993 Å), and is 8.8 Å thick, with its lowest 57% of atoms held and Al outermost. In rev-vdW-DF2 it had the lowest surface energy of 8 endings of 5 low-index faces that aren't polar, each in its smallest cell, at chemical potentials midway between those of the film's equilibria with its two neighbouring solids. In rev-vdW-DF2's tests of this slab with Cl, CO and an adatom, a finer k-mesh than the energies' moved an energy of adsorption by up to 0.02 eV (0.9%), a wider cell (where the site was the same) by 0.02 eV (0.9%), and more held layers by 0.02 eV (1.2%), where the percentages are of those energies' mean size.", "method": "Plane-wave PAW DFT. rev-vdW-DF2 made the structures and vibrations, from starts that learned potentials proposed, and r²SCAN+rVV10, optB88-vdW and RPBE are single points on those structures. optB88-vdW is close kin to rev-vdW-DF2, so their agreement shows little, and RPBE has no dispersion, so it binds large fragments too weakly. A star marks what is adsorbed. Each fragment is alone in its cell on a clean face, where a film that grows is crowded and rough. Energies are electronic, with no zero-point energy unless they say so. The slab is Al48Ru36, with its lowest 48 atoms held, in a cell of 1.07 nm² by 25 Å, with a dipole correction. Its k-mesh is 2×2 shifted for structures and 3×3 for energies, which are extrapolated from a Gaussian smearing of 0.2 eV. Each energy had a search for lower electronic states. rev-vdW-DF2's also tested for a magnet, and the other methods have spin only where it found one. Free molecules and solids were relaxed in rev-vdW-DF2 too, in cells and meshes of their own, and each method has one cutoff for them and the slab. Atoms count as bonded within 1.22 times the sum of their covalent radii plus 0.1 Å, and hollows of different stacking aren't told apart. Wavenumbers are with the slab held still, so by the reduced mass the stretch of a bond to one of its atoms is too low, by up to about half where that atom is much the lighter.", "search": "The learned potential PET-MAD relaxed 112 starts, which were made by docking it at random sites. It then tried 64 changes to the lowest. Another learned potential relaxed 144 more starts. DFT relaxed 3 of the proposed structures.", "known_errors": ["Against 9 binding energies of H, O and small molecules on Ru, Rh and Ir, derived from measurements, the mean absolute error was 0.33 eV (29% of the mean size) in rev-vdW-DF2, 0.49 (43%) in r²SCAN+rVV10, 0.33 (29%) in optB88-vdW and 0.29 (25%) in RPBE. In rev-vdW-DF2, all of them were too strong. RPBE's error is mostly that of NH₃ and two alkanes, which it binds too weakly or not at all. In rev-vdW-DF2, 7 differences between them of over 0.2 eV (0.61 on average) were 25% off, and 100% had the right sign. So rev-vdW-DF2 missed our pass mark (0.2 eV and 25%, with differences under 50% off and 85% right in sign). Trends between faces are barely tested. No measured case had a halogen, a precursor or a large ligand, or was on Mo or a compound.", "In all 26 whole reactions that were checked against tabulated enthalpies (of metal halides, carbonyls and RuO₄), all four methods put the way from the gaseous precursor to the film too far uphill, by a mean 1.6 to 1.9 eV a molecule (47% to 57% of the mean size). Their spread doesn't show this error, and how it's shared among the steps is unknown.", "A random 75 early fragments were searched again, about three times as hard and from another seed. In rev-vdW-DF2 that found a state over 0.1 eV lower (3% of a mean formation energy) in 6 of them, by at most 0.8 eV. The larger ones among them had had about 50 to 65 starts on PET-MAD, where later ones have 112."], "adsorption_energy_eV": {"reaction": "AlF3(g) → AlF3*", "rev-vdW-DF2": -2.72, "r²SCAN+rVV10": -3.03, "optB88-vdW": -2.79, "RPBE": -2.13, "range": "0.90 eV, 34% of their mean size (0.31 eV without RPBE)", "signs": "agree"}, "formation_energy_eV": {"reaction": "Al(solid) + 3 HF(g) → AlF3* + 1.5 H2(g)", "rev-vdW-DF2": -6.44, "r²SCAN+rVV10": -6.82, "optB88-vdW": -6.85, "RPBE": -5.65, "range": "1.20 eV, 19% of their mean size (0.41 eV without RPBE)", "signs": "agree"}, "desorption": {"about": "Whole, by detailed balance with an ideal gas, assuming that every collision sticks with no barrier, on 15 sites a nm². It may react sooner. The adsorbate's atoms vibrate harmonically on a rigid slab, with imaginary modes and those under 50 cm⁻¹ raised to that, which understates the entropy of what is loosely bound.", "°C": [200, 300, 400], "rev-vdW-DF2_zero_point_change_on_adsorbing_eV": 0.03, "free_energy_of_adsorption_at_10_Pa_eV": {"rev-vdW-DF2": [-1.41, -1.15, -0.89], "r²SCAN+rVV10": [-1.72, -1.46, -1.2], "optB88-vdW": [-1.48, -1.21, -0.96], "RPBE": [-0.82, -0.56, -0.3]}, "log10_rate_constant_per_s": {"rev-vdW-DF2": [-11.1, -6.2, -2.8], "r²SCAN+rVV10": [-14.4, -8.9, -5.1], "optB88-vdW": [-11.8, -6.8, -3.3], "RPBE": [-4.8, -1.0, 1.6], "range": [9.6, 7.9, 6.7], "range_without_RPBE": [3.3, 2.7, 2.3]}}, "in_rev-vdW-DF2": {"bonded": "Al to 4 Al and 1 Ru; F to 1 Al (×2)", "bonds_to_the_slab_Å": {"Al1–Ru(s)": [2.53], "Al1–Al(s)": [2.67, 2.67, 2.94, 2.94], "F3–Al(s)": [1.9], "F4–Al(s)": [1.9]}, "own_bonds_Å": {"Al1–F2": 1.68, "Al1–F3": 1.82, "Al1–F4": 1.82}, "bader_charge_e": -0.47, "bader_charges_e": {"Al1": 2.31, "F2": -0.88, "F3": -0.95, "F4": -0.95}, "work_function_eV": {"clean": 3.36, "with_it": 4.16}, "d_band_centre_of_the_bonded_atoms_when_clean_eV": -1.24, "largest_move_of_a_slab_atom_Å": 0.45, "wavenumbers_cm-1": "82 96 137 161 232 233 242 314 381 507 528 786", "structure_Å": "Al1 0.00 0.00 1.71; F2 -0.94 0.63 2.95; F3 1.72 0.49 2.00; F4 0.21 -1.78 2.00; Ru(s) -0.16 0.11 -0.81; Al(s) 2.09 0.57 0.14; Al(s) -2.38 -0.33 0.02; Al(s) 0.27 -2.15 0.14; Al(s) -0.62 2.32 0.02"}, "run_times": ["a search for a fragment's poses with the learned potential PET-MAD (88 atoms): 272 s on 16 vCPUs (AMD EPYC).", "relaxations with a learned potential, and not DFT (88 atoms): 19 s on one shared H100.", "rev-vdW-DF2 relaxation of a slab, 4 runs (84 to 88 atoms): 28 to 351 s each on 16 vCPUs (AMD EPYC, Intel Xeon).", "rev-vdW-DF2 single point on a slab, with a search for lower electronic states, 3 runs (84 to 88 atoms): 19 to 652 s each on 16 vCPUs (AMD EPYC, Intel Xeon).", "r²SCAN+rVV10 single point on a slab, with a search for lower electronic states, 2 runs (84 to 88 atoms): 89 to 98 s each on 16 vCPUs (AMD EPYC).", "optB88-vdW single point on a slab, with a search for lower electronic states, 2 runs (84 to 88 atoms): 42 to 90 s each on 16 vCPUs (AMD EPYC).", "RPBE single point on a slab, with a search for lower electronic states, 2 runs (84 to 88 atoms): 21 to 40 s each on 16 vCPUs (AMD EPYC).", "rev-vdW-DF2 force constants of an adsorbate by finite differences in the DFT code (88 atoms): 467 s on 16 vCPUs (Intel Xeon)."]}